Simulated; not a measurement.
{"formula": "Ag3O", "space_group": "P-31m", "property": "surface energy and work function", "of": {"face": "(0 0 0 1)", "termination": "half a plane of O, with 3 Ag at 1.39 Å beneath it as cut"}, "method": {"name": "r²SCAN on a slab", "program": "dft", "known_error": "In our r²SCAN tests, work functions were 0.2 eV too low on average and up to 0.7 (37 faces of 16 crystals), and five elements' mean surface energies within 21% of measurement; compounds' are untested."}, "notes": ["The surface stress is rough: in our test on one face of a metal, it went from 0.8 to 1.9 N/m with the mesh and the thickness.", "The cut leaves half of one plane on each side, and a face that ends in a whole plane can have very different values.", "The cut breaks 24.5 Ag–O (2.30 Å) bonds per nm², for the two new faces together.", "The slab is bare and stoichiometric. A learned potential (PET-OMat) chose its cut and starting positions, from which r²SCAN relaxed it. A reconstruction may have been missed, and no other thickness was tried.", "The remaining notes are on the crystal's structure and ground state.", "r²SCAN puts Cu's and Ag's filled d levels too high, so such a compound's gap is typically 0.6 to 1.1 eV too narrow, and can close."], "values": {"surface_energy_J_per_m2": 0.95, "work_function_eV": 6.06, "tensile_surface_stress_averaged_over_directions_N_per_m": 1.1, "outer_atoms_move_out_from_slab_middle_A": {"O": -0.29}}, "structure": {"cell": {"a": 5.322, "c": 4.972}, "sites": [["Ag", "6k", 0.3112, 0, 0.2795], ["O", "2c", "1/3", "2/3", 0]], "relaxed_in": "r²SCAN", "starting_structure": "a measured one from the Crystallography Open Database", "slab": {"atoms": 24, "thickness_A": 14.9, "surface_cell": {"a": 5.32, "b": 5.32, "gamma": 120.0}}}, "ground_state": {"method": "r²SCAN", "program": "dft", "energy_above_hull_meV_per_atom": 0, "magnetic_order": "none"}, "run_times": {"this_property": ["The learned potential PET-OMat, first guess at the structure, which DFT may not use (8 atoms): 7 s on 4 vCPUs (AMD EPYC).", "The learned potential PET-OMat, screening and relaxations of candidate slabs, 4 runs (at most 112 atoms): from 34 s (1 face) to 4.4 min (13 faces) on 16 vCPUs, summing to 6.9 min.", "r²SCAN relaxation in a fixed cell, 3 runs (cell with vacuum, 4 steps): from 13 s (24 atoms, 49 k-points) to 45 s (32 atoms, 35 k-points) on 16 vCPUs (AMD EPYC), summing to 91 s.", "r²SCAN single point, 6 runs: from 11 s (8 atoms, 1,694 k-points) to 70 s (32 atoms, 88 k-points, cell with vacuum) on 16 vCPUs (AMD EPYC), summing to 3.5 min.", "r²SCAN single point with band energies (24 atoms, 121 k-points, bands at 14 k-points, cell with vacuum): 25 s on 16 vCPUs (AMD EPYC).", "Together these used 3.3 vCPU-hours.", "These runs were for 3 cuts of its faces together."]}}